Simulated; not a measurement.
{"formula": "TaCoAl5", "space_group": "P4/mmm", "property": "optical response and colour of a metal", "method": {"name": "r²SCAN", "program": "dft", "known_error": "In our tests on 21 metals, its reflectance near 633 nm missed the measured one by 4 percentage points in the median, but by 19 to 28 in copper, TiN and AuAl₂, and in an earlier test by 38 in VN."}, "notes": ["The spectrum is that of independent particles, without local fields or spin–orbit coupling. The free electrons' damping isn't calculated, but taken as 0.1 eV. The transitions between bands are smeared by 0.1 eV, and their lifetimes, which would smooth peaks and dips, are left out.", "A reflectance is a flat surface's at normal incidence, and the colour is that of its mirror reflection in daylight. They and ε are means over polarisations. The film is free-standing and has that mean ε, and the sunlight is AM1.5G. The sphere is far smaller than the wavelength, and a value for a range is a mean over photon energy. The dip is the lowest clear local minimum from 390 to 750 nm, and its place is only rough.", "The lowest plasmon is taken as the first energy at which ε₁ rises through zero with an ε₂ under 2, or under 5 if that zero is sharp. The strongest peak of energy loss can lie far higher. Over 8 eV ε₁ often grazes zero, so the plasmon can be many eV wide, and another zero could have counted. Its energy hasn't been tested against measurement.", "The remaining notes are on the crystal's structure and ground state.", "r²SCAN puts the magnetic metals Cr, Fe and Co too low in energy beside many of their compounds, so one that has been made can seem unstable, most of all where that element is among its competing phases."], "structure": {"cell": {"a": 4.038, "c": 6.496}, "sites": [["Ta", "1a", 0, 0, 0], ["Co", "1b", 0, 0, 0.5], ["Al", "1c", 0.5, 0.5, 0], ["Al", "4i", 0, 0.5, 0.3002]], "relaxed_in": "r²SCAN", "starting_structure": "a calculated one from the Alexandria database"}, "values": {"unscreened_plasma_energy_of_free_electrons_eV": 4.94, "least_unscreened_plasma_energy_over_polarisations_eV": 3.63, "polarisation_of_plasmon_and_onset": "across c", "lowest_plasmon_eV": 17.8, "interband_onset_eV": null, "reflectance_percent": {"450 nm": 45, "550 nm": 48, "633 nm": 51, "650 nm": 51}, "permittivity_at_633_nm": {"ε1": 0.99, "ε2": 18}, "dip_in_reflectance": {"wavelength_nm": 420, "reflectance_percent": 43}, "interband_ε2": {"0.5 eV": 73, "0.75 eV": 23, "1 eV": 18, "1.25 eV": 17, "1.5 eV": 17, "2 eV": 18, "3 eV": 13, "5 eV": 14}, "colour_CIELAB": {"L*": 75, "a*": 1, "b*": 4, "C*": 4}, "sunlight_absorbed_by_an_opaque_piece_percent": 43, "daylight_through_a_10_nm_film_percent": 28, "width_of_hyperbolic_range_eV": 0.0, "absorption_of_a_small_sphere_in_water_um2_per_um3": {"400 to 700 nm": 16, "700 to 1350 nm": 6.9}, "mean_interband_ε2_from_800_to_2500_nm": 24}, "ground_state": {"method": "r²SCAN", "program": "dft", "energy_above_hull_meV_per_atom": 97, "magnetic_order": "none"}, "notes_on_the_results": {"notes": ["The free electrons' plasma energy is 4.94 eV (5.5 across c and 3.6 along c). The plasmon is given for light polarised across c, where the crystal conducts best. That polarisation's ε₁ first rises through zero at 1.91 eV, but with an ε₂ of 14 that is too damped to count as a plasmon. The lowest zero that is sharp, or has little loss, is the plasmon at 17.80 eV.", "For light polarised across c, the ε₂ of the transitions between bands is already over 1 at 0.3 eV, the lowest energy that is looked at, so no onset is given. A clear window, in which it stays under 1 just above the plasmon, is looked for only where the plasmon lies under 5 eV.", "At 633 nm, depending on the polarisation, it reflects 48% across c and 57% along c, a contrast of 9 points.", "The absorption of a small sphere of it in water has no strong, clear peak between 0.5 and 5 eV, but rises to 37 μm² per μm³ by 5 eV. The sphere's plasmon needs ε₁ near −3.5 and a small ε₂.", "From 4.42 eV to 5.24 eV, ε₁ is negative for one polarisation and positive for another, and that is the widest of several such stretches. But to count as hyperbolic it has to be larger in size than ε₂ in both, and no such range is 0.05 eV wide. Within that stretch it comes nearest at 5.04 eV, where ε is −2.7 + 13i across c and 3.0 + 15i along c."]}, "run_times": {"this_property": ["r²SCAN single point with independent-particle optics (7 atoms, 576 k-points, 67 bands, k·p interpolation between the k-points): 25 s on 4 vCPUs (AMD EPYC)."]}}